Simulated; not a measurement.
{"property": "capture of carriers at a defect's level", "host": "β-Si₃N₄", "formula": "Si3N4", "space_group": "P6_3/m", "defect": "Ir on a site of Si", "symbol": "Ir_Si", "level": "(+1/0)", "series": ["Capture at the levels of Ir_Si in β-Si₃N₄", "Capture at the (+1/0) level of Ir_Si in β-Si₃N₄, alone and with a neighbouring defect", "Capture at the (+1/0) level of defects on a site of Si in β-Si₃N₄", "Capture at the (+1/0) level of Ir on a cation's site, in several hosts"], "method": "Every value is calculated by DFT, and not measured, in our plane-wave PAW DFT code. Each is under its method's name: the screened hybrid HSE06; DD-r²SCAN, which is r²SCAN with a share of 1/ε∞ = 0.248 of unscreened exact exchange; the middle-range hybrid HISS; or plain r²SCAN, whose gap is too narrow. The cell has 168 sites, on r²SCAN's lattice, with one mean-value k-point and smooth cutoffs centred on 480 eV (HSE06 and HISS) and 570 eV (DD-r²SCAN and r²SCAN). Each charge's start came from a search of many sites, shapes and spins in r²SCAN and HSE06. HSE06 relaxed those starts. To find two states that a downhill path joins, one charge's structure is then given the other charge and relaxed. Each method relaxed both states at those spins, and followed each along the line through the minima, with closed shells kept unpolarised. Lower electronic states were searched for at both minima's structures, and not at the other points. The points take a looser SCF tolerance than the default, which moved a test's energy by under 0.2 meV. Where the carrier leaves its orbital on the defect, the difference of the two curves is extended as a straight line. Levels have Kumagai and Oba's correction (Phys. Rev. B 89, 195205), and count from that method's own band edges. The ions beyond the cell are added, as a second vibration that a point charge displaces, to the relaxation energies, Huang–Rhys factors, light, barriers and cross-sections. Cross-sections follow Alkauskas, Yan and Van de Walle (Phys. Rev. B 90, 075202), on each method's anharmonic curves. All take HSE06's electron–phonon coupling with the bands within 26 meV of the edge, uncorrected for the cell's charge, and a point charge's Sommerfeld factor at HSE06's harmonic mean mass. That analysis is by our own code. There is no spin–orbit coupling, dispersion term, vibrational entropy or narrowing of the gap by vibrations.", "lab_check": {"result": "This kind missed most of the marks that were set before it was compared with measurements. Only its levels passed. The figures are HSE06's, mostly for Si, Ge and GaN, and no gate oxide or silicon nitride was checked.", "levels": "Passed in HSE06 and DD-r²SCAN, and missed in the other two. 55 of 57 were found, and missed by 0.13 eV on average (10% of the gap), and by up to 0.67. DD-r²SCAN's missed by 0.13, HISS's by 0.18 and r²SCAN's by 0.28. Differences within a host missed by 0.14 eV, which is 90% of their mean size, though those over 0.2 eV had the right sign in 93% of pairs. The only three in oxides (Ga₂O₃ and ZnO) were all about 0.4 eV too shallow (34 to 71% of their depth). HSE06's gaps of GaN and AlN are 8% too narrow, and the other hybrids' 5 to 16% too wide. Oxides' gaps may be further off.", "relaxation_energies": "Missed. 20 were too large by 0.17 eV on average (53% of the measured mean), as an offset and not a factor, and the other hybrids' were larger still. In GaN about 0.07 eV of that comes from how the measured ones are defined. Changes within a host were good to 28%, and those over 0.1 eV had the right sign in 96% of pairs. Ten phonon energies were 37% too low, largely as they leave out the ions beyond the cell.", "light": "Missed. All 16 energies were too low, by 0.45 eV on average (17%; DD-r²SCAN's missed by 12% and HISS's by 11%) and by up to 1.3 in ZnO, though changes over 0.2 eV within a host all had the right sign. Ten widths in GaN were within 11% on average, but their order was unreliable.", "cross_sections": "Missed badly. 30 of 44 got a value. The 16 that release under three times their relaxation energy were off by a median factor of 10, and by up to 10⁵. The other 14 were off by a median factor of about 6,000, and by up to 10¹⁰ or more, nearly all too low, as were all 7 at attractive centres.", "barriers": "Missed. The cross-sections' own had a value for only 11, which missed by 0.02 eV on average, or as much as their size. Of the 16 classical barriers on the curves, 8 were under 0.1 eV, and the rest were 0.12 to 2.3 eV. So a high barrier or a small cross-section here doesn't show that the real capture is slow."}, "known_error": "A random sample, of 69 levels of 25 defects, was repeated in HSE06 in a cell about twice as large, at one k-point. In gaps over 2 eV the levels moved by 0.3% of the gap on average, the relaxation energies by 1.5% of their mean and the barriers by 5% of theirs. In narrower gaps those were 1.3%, 7% and 27%, the last mostly in a few cases. Cross-sections typically moved under twofold, but at worst by over 10⁵ (in Ge). By the later, fuller set of those repeats, about one in nine distances between the minima, and one in seven Huang–Rhys factors, moved by 10% or more. Searching 26 crossings in all coordinates changed their barriers by about 20% of their mean, and lowered 5 by over 0.1 eV. In a small cell, VASP's HSE06 repeated 172 sums of the two relaxation energies to 0.3% of their mean in the wider gaps, and to 0.5% in the narrower. In one more it ended in another electronic state, and was 55% higher. A barrier that rests on an extended curve is rough. Searching 47 defects again, with three times the random moves, found a state that was over 0.1 eV lower at 5 of their 154 stable charges (3%), all in oxides.", "definitions": "Q is the mass-weighted distance along the straight line from the higher charge's minimum (x = 0) to the lower's (x = 1). A charge's relaxation energy is its energy at the other's structure above its own minimum. Its phonon energy is from the cell's curvature along Q about that minimum, and its Huang–Rhys factor counts the phonons in its relaxation. A barrier on the curves is the least classical energy at which the two states meet, with the carrier at its band's edge. Tunnelling or a crossing off the line can make a real activation energy far lower, and a repulsive centre's field adds to it. Marcus's is (released − λ)²/4λ, for the mean relaxation energy λ, where the two are within twofold. A capture is inverted if it releases more than the final charge's relaxation energy. Light's energies are vertical ones, between the level and that band's edge. They're given where they lie in the gap and both charges keep the carrier on the defect, and don't show that it glows. A width is at half height, for a Gaussian. It takes one vibration along the line for all those in the cell, and so is narrower than they would give wherever soft and stiff ones both take part. A cross-section is for direct capture by many phonons alone, into one final structure, and is the coefficient over √(3kT/m), with the density-of-states mass. It leaves out capture through excited or hydrogen-like states, other vibrations, Auger capture and light, so a real one can be far larger. The carrier is taken to be in its band, though many oxides trap holes by themselves. A host's atom between the sites, with an empty site beside it, has sometimes just swung aside by about 1 Å, with its bonds whole. A small v is a vacancy.", "band_gap_eV": {"HSE06": 5.77, "DD-r²SCAN": 6.95, "HISS": 6.62, "r²SCAN": 4.99}, "level_above_valence_band_eV": {"HSE06": 1.6, "DD-r²SCAN": 2.05, "HISS": 1.92, "r²SCAN": 1.16}, "distance_between_the_minima_u½Å": {"HSE06": 1.78, "DD-r²SCAN": 1.82, "HISS": 1.8, "r²SCAN": 1.75}, "longest_move_of_an_atom_Å": {"HSE06": 0.13, "DD-r²SCAN": 0.13, "HISS": 0.13, "r²SCAN": 0.12}, "part_of_each_relaxation_energy_from_ions_beyond_the_cell_eV": 0.21, "states": [{"charge": 1, "net_spin_μB": 0, "structure_in_HSE06": "One Ir lies on a 4-fold site of Si, with 4 N at 1.81 to 1.97 Å.", "relaxation_energy_eV": {"HSE06": 0.73, "DD-r²SCAN": 0.77, "HISS": 0.8, "r²SCAN": 0.66}, "phonon_energy_meV": {"HSE06": 37, "DD-r²SCAN": 38, "HISS": 39, "r²SCAN": 36}, "Huang_Rhys_factor": {"HSE06": 16.0, "DD-r²SCAN": 16.0, "HISS": 17.0, "r²SCAN": 14.0}}, {"charge": 0, "net_spin_μB": 1, "structure_in_HSE06": "One Ir lies 0.37 Å from a 4-fold site of Si, with 5 N at 1.85 to 2.49 Å.", "relaxation_energy_eV": {"HSE06": 0.78, "DD-r²SCAN": 0.82, "HISS": 0.85, "r²SCAN": 0.72}, "phonon_energy_meV": {"HSE06": 39, "DD-r²SCAN": 40, "HISS": 41, "r²SCAN": 38}, "Huang_Rhys_factor": {"HSE06": 16.0, "DD-r²SCAN": 17.0, "HISS": 17.0, "r²SCAN": 15.0}}], "electron_capture": {"reaction": "Ir_Si(+1) + e⁻ → Ir_Si(0)", "centre": "attractive", "energy_released_eV": {"HSE06": 4.16, "DD-r²SCAN": 4.9, "HISS": 4.7, "r²SCAN": 3.83}, "barrier_rests_on_an_extended_curve_in": "HSE06, DD-r²SCAN, HISS and r²SCAN", "barrier_on_the_curves_eV": {"HSE06": "over 2.5", "DD-r²SCAN": "over 2.5", "HISS": "over 2.5", "r²SCAN": "over 2.5"}, "Marcus's_barrier_eV": {"HSE06": "over 2.5", "DD-r²SCAN": "over 2.5", "HISS": "over 2.5", "r²SCAN": "over 2.5"}, "emitted_light_eV": {"HSE06": 3.39, "DD-r²SCAN": 4.09, "HISS": 3.86, "r²SCAN": 3.11}, "its_width_at_0_K_eV": {"HSE06": 0.52, "DD-r²SCAN": 0.53, "HISS": 0.54, "r²SCAN": 0.51}, "absorbed_light_that_frees_the_carrier_eV": {"HSE06": 4.9, "DD-r²SCAN": 5.67, "HISS": 5.5, "r²SCAN": 4.49}, "doubts_on_the_cross_section": "In HSE06 the capture releases over three times its relaxation energy, where one vibration gives far too little, and other routes usually take over. The coupling along the line is very weak, as it is where symmetry forbids it, so other vibrations, or a band just past the edge, may carry the capture. An attractive centre often captures much faster through its hydrogen-like states.", "direct_multiphonon_cross_section_at_300_K_cm²": {"HSE06": "under 1e-24", "DD-r²SCAN": "under 1e-24", "HISS": "under 1e-24", "r²SCAN": "under 1e-24"}, "in_HSE06": {"coupling_eV_per_u½Å": 0.0015, "coupling_taken_at": "Ir_Si(0)", "Sommerfeld_factor_at_300_K": 14.0}}, "hole_capture": {"reaction": "Ir_Si(0) + h⁺ → Ir_Si(+1)", "centre": "neutral", "energy_released_eV": {"HSE06": 1.6, "DD-r²SCAN": 2.05, "HISS": 1.92, "r²SCAN": 1.16}, "Marcus's_barrier_eV": {"HSE06": 0.24, "DD-r²SCAN": 0.5, "HISS": 0.37, "r²SCAN": 0.08}, "emitted_light_eV": {"HSE06": 0.87, "DD-r²SCAN": 1.28, "HISS": 1.12, "r²SCAN": 0.5}, "its_width_at_0_K_eV": {"HSE06": 0.5, "DD-r²SCAN": 0.51, "HISS": 0.52}, "absorbed_light_that_frees_the_carrier_eV": {"HSE06": 2.38, "DD-r²SCAN": 2.87, "HISS": 2.77, "r²SCAN": 1.88}, "doubts_on_the_cross_section": "With the coupling at Ir_Si(0) instead, HSE06 gives 1.3e-20 cm².", "direct_multiphonon_cross_section_at_300_K_cm²": {"HSE06": 8.7e-18, "DD-r²SCAN": 1.1e-19, "HISS": 8.6e-19, "r²SCAN": 1.8e-16}, "its_range_among_the_hybrids_in_decades": 1.9, "in_HSE06": {"coupling_eV_per_u½Å": 0.012, "coupling_taken_at": "Ir_Si(+1)", "Sommerfeld_factor_at_300_K": 1.0, "coefficient_at_300_K_cm³_per_s": 1e-10, "cross_section_cm²": {"150 K": 7.2e-18, "450 K": 1.3e-17}, "its_activation_energy_near_300_K_eV": 0.02}}, "agreement_between_methods": {"the_level_lies": {"in the gap's lower half": "HSE06, DD-r²SCAN, HISS and r²SCAN"}, "the_lower_barrier_on_the_curves_is": {"the hole's": "HSE06, DD-r²SCAN, HISS and r²SCAN"}, "the_electron's_capture_is": {"inverted": "HSE06, DD-r²SCAN, HISS and r²SCAN"}, "the_hole's_capture_is": {"inverted": "HSE06, DD-r²SCAN, HISS and r²SCAN"}, "range_of_λ_among_the_hybrids_as_percent_of_its_mean": 9}, "atoms_in_HSE06": {"orbital_that_takes_the_carrier": "By Löwdin's projections at x = 0.5 and one k-point, which can make like atoms differ, it has 46% on Ir1 (mostly d), 14% on N1 (mostly p), 10% on N3 (mostly p), 10% on N2 (mostly p) and 6% on N4 (mostly p), and 1% on the half of the atoms that is furthest from the defect.", "bonds_and_near_distances_that_change_most_Å_from_+1_to_0": ["N5–Ir1 2.596 → 2.493", "Si2–N1 1.773 → 1.710", "N4–Ir1 1.969 → 2.029", "N3–Ir1 1.912 → 1.972", "N2–Ir1 1.912 → 1.972", "Si1–N2 1.736 → 1.691"], "columns": "atom | place at x = 0, in Å from the defect's middle | move to x = 1, in Å | moments at x = 0 and 1, in μB | Bader charges likewise", "nearest_atoms": ["Ir1 | 0.00 0.00 0.00 | 0.03 -0.09 0.00 | 0.00 0.57 | 1.51 1.32", "N1 | -0.45 -1.75 0.00 | -0.07 -0.10 0.00 | 0.00 0.06 | -1.70 -1.88", "N2 | 0.60 0.82 1.62 | 0.01 0.08 -0.01 | 0.00 0.08 | -1.87 -1.99", "N3 | 0.60 0.82 -1.62 | 0.01 0.08 0.01 | 0.00 0.08 | -1.87 -1.99", "N4 | -1.77 0.86 0.00 | -0.03 -0.06 0.00 | 0.00 0.04 | -1.88 -1.99", "N5 | 2.19 -1.39 0.00 | -0.04 0.00 0.00 | 0.00 0.00 | -2.28 -2.27", "Si1 | 2.06 1.76 1.48 | -0.01 0.03 0.00 | 0.00 0.02 | 3.19 3.19", "Si2 | -2.14 -2.29 0.00 | -0.03 -0.03 0.00 | 0.00 0.01 | 3.19 3.20", "N6 | -1.88 -3.98 0.00 | -0.08 -0.05 0.00 | 0.00 0.01 | -2.38 -2.39"]}, "curves_in_HSE06": {"columns": "x | Q in u½Å | the cell's energy in eV above its own minimum, of Ir_Si(+1) | of Ir_Si(0). Brackets mark a point that the curve leaves out, as one charge's electrons are changing their state there or before it, and a dash one that wasn't obtained.", "points": ["-2.23 | -3.97 | 2.596 | –", "-1.63 | -2.90 | 1.397 | –", "-1.06 | -1.90 | 0.599 | –", "-0.51 | -0.92 | 0.140 | (1.129)", "0.00 | 0.00 | 0.000 | 0.570", "0.25 | 0.45 | 0.033 | 0.322", "0.50 | 0.89 | 0.132 | 0.144", "0.75 | 1.34 | 0.296 | 0.036", "1.00 | 1.78 | 0.525 | 0.000", "1.49 | 2.66 | 1.159 | 0.142", "2.01 | 3.59 | 2.080 | 0.601", "2.55 | 4.53 | 3.259 | 1.398", "3.11 | 5.54 | (4.695) | 2.595"]}, "host_crystal": {"primitive_cell_Å": ["0.0000 0.0000 -2.9061", "3.8027 -6.5865 0.0000", "-7.6055 0.0000 0.0000"], "supercell_matrix": [[0, 2, 1], [0, 1, -1], [-4, -1, 0]], "nearest_image_Å": 13.2, "means_over_directions_in_r²SCAN": {"optical_permittivity": 4.02, "static_permittivity": 7.75, "mean_longitudinal_optical_phonon_meV": 130}, "masses_of_one_band_and_valley_in_HSE06": {"electron": {"density_of_states": 0.71, "harmonic_mean": 0.47}, "hole": {"density_of_states": 1.0, "harmonic_mean": 0.96}}}, "run_times": ["HSE06 relaxation and search for lower electronic states in our DFT code, 3 runs (168 atoms): 25 to 26 s each on one H200.", "HSE06 in our DFT code: both charges' relaxations, the points of both curves, and the searches for lower electronic states (168 atoms): 166 s on one H200.", "HSE06 relaxation of the perfect supercell, and band edges in the primitive cell, in our DFT code (168 atoms): 27 s on one H200.", "HSE06 electron–phonon couplings with the band edges in our DFT code (168 atoms): 92 s on one H200.", "DD-r²SCAN in our DFT code: both charges' relaxations, the points of both curves, and the searches for lower electronic states (168 atoms): 245 s on one H200.", "DD-r²SCAN relaxation of the perfect supercell, and band edges in the primitive cell, in our DFT code (168 atoms): 15 s on one H200.", "HISS in our DFT code: both charges' relaxations, the points of both curves, and the searches for lower electronic states (168 atoms): 236 s on one H200.", "HISS relaxation of the perfect supercell, and band edges in the primitive cell, in our DFT code (168 atoms): 37 s on one H200.", "r²SCAN in our DFT code: both charges' relaxations, the points of both curves, and the searches for lower electronic states (168 atoms): 629 s on 32 vCPUs (AMD EPYC).", "r²SCAN relaxation of the perfect supercell, and band edges in the primitive cell, in our DFT code (168 atoms): 10 s on 32 vCPUs (AMD EPYC)."]}